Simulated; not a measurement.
{"defect": "a dangling bond on Ga, backed by three As", "passivant": "OH", "place": "1.1 Å into the In₀.₅Ga₀.₅As from interface 1, the upper (110) face of In₀.₅Ga₀.₅As under Al₂O₃", "stack": "Al₂O₃ on In₀.₅Ga₀.₅As(110)", "series": ["one dangling bond's passivants (at H110, a dangling bond on Ga, backed by three As) in a stack of Al₂O₃ on In₀.₅Ga₀.₅As(110), by the passivant", "OH on the dangling bonds in a stack of Al₂O₃ on In₀.₅Ga₀.₅As(110)"], "model": "The clean cell has 262 atoms and is 11.8 × 12.5 Å in the plane. It repeats 18 Å of In₀.₅Ga₀.₅As and 12 Å of amorphous Al₂O₃, with no vacuum. The cell is a periodic stack of 18 Å of In₀.₅Ga₀.₅As(110), at its own r²SCAN lattice in the plane, and 12 Å of amorphous Al₂O₃, of about 3.2 g/cm³. The alloy is ordered, with In and Ga in alternate (110) planes, and Ga in the outer ones. The channel's two faces have 8 Ga–O, 4 As–Al, 2 Ga–H and 2 As–H bonds. The film has just enough oxygen to close every shell. The learned potentials NEP89 and PET-MAD melted the film and cooled it over about 110 ps, with restraints that kept the faces' chosen bonds, the layers and a small dipole, and kept it from crystallising. It was chosen from several such quenches for a clean gap and a weak field in the channel, in r²SCAN. r²SCAN made and undid 12 defects in it, to let it settle, and relaxed its atoms and its period. A real interface has many local structures, and this is only one model. Its faces' As was allowed to bond to the film's metal but not to O, which sets a large dipole. Six As and two Ga atoms there are threefold. In HSE06 the film's bands, and probably its defects' levels with them, lie 1.5 eV lower against the channel than on a cation-terminated (001) face, and the barrier for electrons is 1.2 eV in place of 2.8. Measured barriers are nearer the latter.", "method": "Plane-wave PAW DFT in our DFT code, with waves that fade out about a cutoff of 510 eV and end at 561, the one k-point (¼, ¼, ¼) and 0.01 eV of Gaussian smearing. The meta-GGA r²SCAN and the screened hybrid HSE06 each relaxed all the atoms, at a fixed lattice. The learned potential PET-MAD, which knows no charge, relaxed 9 starts of the bare defect and 54 with the passivant, and proposed their forms. Rough neutral single points, and then the relaxed states' orbitals, suggested which charges could be stable with the Fermi level between about -1.6 and 1.3 eV on HSE06's scale below. No charge past ±4 was tried, nor past ±2 in a cell that differs from the clean one only by an O atom or an added H. r²SCAN relaxed the likeliest forms, and any that were built by rule, with the charge +1, 0 or −1 when bare and 0 with the passivant. In each charge that the passivated one held, it also relaxed any new form among the lowest two that another learned potential found from those forms and 32 or more distortions. For the passivated defect that search had two rounds, whose starts and forms are counted together, repeats included. The second had more and other distortions, and handed up to twice as many forms to r²SCAN. HSE06 relaxed the lowest of them, and further starts. Each charge's lowest state was then solved again with a free spin and a search for lower electronic states. A charge counts only if it stays at the defect, and its periodic images are removed by this study's own solution of Komsa and Pasquarello's model for layered dielectrics. The single points are only of the charges that HSE06 holds. So small a cell can't show a shallow level. A layer's band edges are calculated apart, in the same functional on a k-mesh, and lined up by the potential at its inner atoms. They are the bulk material's, and lack a thin layer's confinement, though a monolayer's are those of the lone sheet. A crystal's have r²SCAN's shift from spin–orbit coupling, which nothing else has, and a glass's lie in the tails of its bands. No energy has vibrations or temperature.", "known_errors": "Against 10 measured activation energies of H₂'s reaction with dangling bonds and of the H's loss, with zero-point terms, HSE06 was 0.35 eV off on average (16% of their size). That missed our marks, but beat predicting no change between like cases. The others' mean misses were: HISS 0.36 eV (17%), r²SCAN 0.39 eV (18%). At the Si and Ge of a channel, its barriers counted from H₂ in the gas were on average 0.33 eV too low (21%), and its energies to free an H atom 0.48 eV too high (18%). Some of the measured barriers count from H₂ dissolved in the oxide, which could move that first error by 0.1 eV (6%) either way. Those are all in Si, SiGe, SiC or SiO₂, and no other material's, passivant's or step's energy was checked. r²SCAN's anharmonic X–H stretches were on average 2.6% from 12 measured ones, some of them on free surfaces. That failed our check, as it did no better between like cases than predicting no change. Against 10 measured levels of dangling bonds at Si and SiC under SiO₂, HSE06 was 0.58 eV off on average (28% of the gap). That failed our check, as it did no better between like cases than predicting no change. On Si its +1/0 levels were on average 0.31 eV too low (28%), and its 0/−1 levels 0.13 eV too high (12%). On SiC those of a C adatom over a second-layer C, which may not be the measured centre, were 2.01 eV too high (62%). Against 46 measured levels of main-group defects in bulk crystals, placed in the middle of such stacks' channels, HSE06 gave a value for 43, and was 0.13 eV off on average (7% of the gap). That missed our marks, but beat predicting no change between like cases. Against 24 measured levels of transition metals placed likewise, HSE06 was 0.18 eV off on average (13% of the gap). That passed our check. Against 9 measured levels in insulators, which are less surely assigned, HSE06 gave a value for 7, and was 0.54 eV off on average (8% of the insulator's calculated gap), mostly too low. That missed our marks, but beat predicting no change between like cases. Against 36 measured valence offsets at insulators, HSE06 was 0.73 eV off on average (36% of their size), mostly too low. That missed our marks, but beat predicting no change between like cases. HSE06's isotropic hyperfine couplings were a median of 22% from 9 measured ones. That missed our marks, but beat predicting no change between like cases. This stack's HSE06 barrier for holes from In₀.₅Ga₀.₅As into amorphous Al₂O₃, as a mean over its interfaces, is 1.04 eV (39%) over one laboratory's measurement. This stack's HSE06 barrier for electrons from the valence edge of In₀.₅Ga₀.₅As into amorphous Al₂O₃, as a mean over its interfaces, is 1.63 eV (48%) under the median of 2 laboratories' measurements. A 4×4 k-mesh moved r²SCAN's formation energies of seven defects by up to 0.03 eV (about 1%) in a stack on Si that is 12 Å wide, and a Si vacancy's by 0.18 eV (about 5%) in one of 11 Å. The search for forms had one round unless the method says two, and it can miss a lower one, above all in a glass. After one round, a harder search put some charge over 0.1 eV lower in r²SCAN in 18 of 70 random defects, by 0.55 eV on average (19% of those formation energies) and up to 1.3. After two, a third round did so in 8 of 50 others, by 0.47 eV on average (23% of those formation energies) and up to 1.0. A state with fewer than two unpaired electrons had our DFT code's light search for lower electronic states, and its standard one lowered none of 180 such states. In 139 defects, VASP's r²SCAN levels on the same structures differed by 0.02 eV on average (0.8% of the first layer's HSE06 gap). In 73 cases drawn at random, a wider search from another seed found a passivated form over 0.1 eV lower in r²SCAN for 21, by up to 3.44 eV (74% of its binding energy). In 69 cases, VASP's r²SCAN binding energy on the same structures differed by 0.03 eV on average (0.5%).", "notes": ["The stack was built round an H atom at this site, so a larger passivant may have less room than one that was there as the insulator grew.", "In each charge the search preferred forms in which the passivant stays as a cap on that atom. One with other bonds can be lower.", "In HSE06 the passivant isn't only a cap, as it also bonds to other atoms: in charge 0, Al210. Such a charge's energies aren't those of one bond.", "Bare: At a level outside the gap of In₀.₅Ga₀.₅As, one of the two charges would in time give its carrier to those bands. It stays at the defect here, since this thin cell's gap is wider or its own atoms hold it.", "With the passivant: No other charge was run, as no form had an orbital at the defect that could take one in that range. This cell can't show a shallow level."], "conventions": "Edges, levels and orbitals count from each functional's own valence edge of In₀.₅Ga₀.₅As, where that layer comes nearest to the bare defect. A built-in field makes that edge vary with depth, which moves any energy that changes the charge. A binding energy is what it takes to remove the passivant, and a reaction energy is negative where passivation gives energy off. An energy at an edge or at mid-gap has the Fermi level there in In₀.₅Ga₀.₅As, and each defect in its lowest held charge. Atoms keep their numbers in the clean stack, added ones follow those, and z runs across the layers. Each near atom is at its periodic image nearest the defect, so a bond may cross the cell's edge. An IAO charge is an atom's charge in our DFT code's intrinsic atomic orbitals.", "band_edges_eV": {"HSE06": {"In₀.₅Ga₀.₅As": {"valence": 0.0, "conduction": 0.52}, "amorphous Al₂O₃": {"valence": -4.1, "conduction": 1.34}}, "HISS": {"In₀.₅Ga₀.₅As": {"valence": 0.0, "conduction": 0.84}, "amorphous Al₂O₃": {"valence": -4.69, "conduction": 1.82}}, "TASK": {"In₀.₅Ga₀.₅As": {"valence": 0.0, "conduction": 0.83}, "amorphous Al₂O₃": {"valence": -3.77, "conduction": 2.35}}, "r²SCAN": {"In₀.₅Ga₀.₅As": {"valence": 0.0, "conduction": 0.19}, "amorphous Al₂O₃": {"valence": -3.48, "conduction": 0.9}}, "G₀W₀ from HSE06, in the bulk crystal, on HSE06's scale, with no like correction to the defect's levels": {"known_error": "G₀W₀'s edges aren't shown to be better than the hybrids'. It has no vertex terms or vibrations, its gap of Si is 1.41 eV, or 26% over the 1.12 measured at room temperature, and a start from r²SCAN made seven crystals' gaps 6 to 15% narrower.", "In₀.₅Ga₀.₅As": {"valence": -0.53, "conduction": 0.14}}}, "binding_energy_eV": {"against a free OH radical": {"with both in charge 0": {"HSE06": 4.57, "HISS": 4.7, "r²SCAN": 4.74}, "at the valence edge": {"HSE06": 3.55, "HISS": 3.53, "r²SCAN": 4.02}, "at mid-gap": {"HSE06": 3.81, "HISS": 3.95, "r²SCAN": 4.11}, "at the conduction edge": {"HSE06": 4.07, "HISS": 4.36, "r²SCAN": 4.21}}}, "reaction_energy_at_mid-gap_eV": {"exchanging atoms with O₂ molecules and H₂ molecules": {"HSE06": -3.42, "HISS": -3.72, "r²SCAN": -3.66}, "from H₂O, giving off 1/2 H₂": {"HSE06": -0.81, "HISS": -0.96, "r²SCAN": -1.18}}, "effect on the gap of In₀.₅Ga₀.₅As": {"bare, it has the charge +1 across the gap, as a fixed charge or an ionised donor; with the passivant, it is neutral across the gap": ["HSE06", "HISS", "r²SCAN"]}, "lowest_held_charges_as_the_Fermi_level_rises_through_that_gap": {"bare": {"HSE06": ["+1"], "HISS": ["+1"], "TASK": ["+1"], "r²SCAN": ["+1"]}, "passivated": {"HSE06": ["0"], "HISS": ["0"], "r²SCAN": ["0"]}}, "charge_transition_levels_eV": {"bare": {"+1/0, which are never the lowest together in HSE06": {"HSE06": 1.02, "HISS": 1.18, "TASK": 0.91, "r²SCAN": 0.73}, "+1/−1": {"HSE06": 0.93, "HISS": 1.12, "TASK": 0.87, "r²SCAN": 0.68}, "0/−1, which are never the lowest together in HSE06": {"HSE06": 0.83, "HISS": 1.06, "TASK": 0.84, "r²SCAN": 0.64}}, "passivated": "No deep level was found."}, "agreement_of_the_functionals": {"spread_of_the_binding_energy_at_mid-gap": "0.30 eV, or 8% of HSE06's binding energy", "all_give_the_reaction_with_the_elements_one_sign": true, "all_give_one_effect_on_the_gap": true}, "bare_at_mid-gap_in_HSE06": [{"charge": "+1", "net_spin_moment_mu_B": 0, "atoms": [{"atom": "Ga100", "bonds_angstrom": {"As89": 2.387, "As102": 2.402, "As99": 2.45}, "bond_angles_degrees": [107.7, 118.4, 132.8], "iao_charge": 0.22, "iao_charge_in_the_clean_stack": 0.06}], "largest_move_of_a_host_atom_angstrom": {"within 5 Å": 0.45, "beyond": 0.12}, "included_correction_for_periodic_images_eV": 0.06}], "passivated_in_HSE06": [{"charge": "0", "net_spin_moment_mu_B": 0, "atoms": [{"atom": "O263", "bonds_angstrom": {"H264": 0.966, "Al210": 1.885, "Ga100": 2.0}, "bond_angles_degrees": [109.1, 109.9, 138.5], "iao_charge": -0.75}, {"atom": "H264", "bonds_angstrom": {"O263": 0.966}, "iao_charge": 0.38}, {"atom": "Ga100", "bonds_angstrom": {"O263": 2.0, "As89": 2.409, "As99": 2.47, "As102": 2.495}, "bond_angles_degrees": [97.9, 98.0, 99.7, 117.6, 119.2, 122.7], "iao_charge": 0.33, "iao_charge_in_the_clean_stack": 0.06}], "new_bonds_angstrom": {"Ga100–O263": 2.0, "Al210–O263": 1.88, "O263–H264": 0.97}, "largest_move_of_a_host_atom_angstrom": {"within 5 Å": 0.42, "beyond": 0.15}, "included_correction_for_periodic_images_eV": -0.01, "near_atoms_angstrom": {"O263": [0.17, 0.07, 0.61], "H264": [0.98, 0.38, 0.2], "Ga100": [-1.14, -0.44, -0.81], "Al210": [0.47, -0.28, 2.44], "As89": [0.39, -0.5, -2.67], "O203": [0.82, -2.01, 2.06], "O244": [-1.21, 0.32, 2.75], "As99": [-2.68, 1.48, -0.57], "O217": [1.95, 0.62, 2.59], "Al153": [-2.25, 1.64, 1.82], "In94": [2.01, 1.59, -2.28], "O109": [-0.96, 2.98, 1.43], "As102": [-2.73, -2.31, -0.31], "As105": [3.5, 1.49, -0.11], "Al204": [-0.5, -3.14, 2.16], "Al172": [-2.49, -0.86, 3.05], "Al163": [2.68, -2.54, 2.14], "Al125": [1.98, 2.18, 3.3], "O262": [3.68, -1.1, 2.19], "Ga106": [4.61, -0.69, -0.57], "Ga78": [-1.12, -0.6, -4.63]}}], "hydrogen's_vibrations_in_r²SCAN": {"charge": "0", "stretches_with_only_that_bond's_atoms_moving_per_cm": [{"bond": "O263–H264", "length_angstrom": 0.969, "with_H": {"harmonic": 3646, "anharmonic_fundamental": 3425}, "with_D": {"harmonic": 2654, "anharmonic_fundamental": 2538}}]}, "higher_forms_with_the_passivant": {"charge 0": {"r²SCAN": [{"eV_higher": 0.3, "net_spin_moment_mu_B": 0, "new_bonds_angstrom": {"Ga2–O207": 2.21, "Ga100–O263": 1.97, "O109–Al210": 1.84, "O116–Al216": 1.84, "Al135–O137": 1.93, "O200–Al251": 2.01, "Al210–O263": 1.76, "Al235–O241": 1.83, "O263–H264": 1.02}, "broken_bonds_angstrom": {"Ga98–O109": 3.35, "O137–Al216": 2.76, "O158–Al235": 2.74, "O165–Al235": 2.63, "O200–Al249": 2.42, "O203–Al210": 3.05, "Al210–O241": 4.3}}]}}, "run_times": ["r²SCAN relaxation in our DFT code, 6 runs (261 to 262 atoms): 149 to 240 s each on 16 vCPUs (AMD EPYC).", "search of the defect's forms with the learned potential PET-MAD, 3 runs (261 to 263 atoms): 197 to 380 s each on 16 vCPUs (AMD EPYC, Intel Xeon).", "r²SCAN single point with a search for lower states in our DFT code, 4 runs (261 to 262 atoms): 116 to 172 s each on 32 vCPUs (AMD EPYC).", "r²SCAN rough single points on the proposed forms in our DFT code, 3 runs (261 to 263 atoms): 105 to 255 s each on 16 vCPUs (AMD EPYC, Intel Xeon 6975P-C).", "r²SCAN relaxation in our DFT code, 3 runs (261 atoms): 246 to 325 s each on 32 vCPUs (AMD EPYC).", "HSE06 relaxation in our DFT code, 4 runs (261 to 262 atoms): 23 to 42 s each on one H200.", "HSE06 single point with a search for lower states in our DFT code, 4 runs (261 to 262 atoms): 55 to 63 s each on one H200.", "HISS single point with a search for lower states in our DFT code, 3 runs (261 atoms): 71 to 110 s each on one H200.", "HISS single point with a search for lower states in our DFT code, 2 runs (262 to 263 atoms): 71 to 85 s each on one H100.", "TASK single point with a search for lower states in our DFT code, 4 runs (261 to 262 atoms): 113 to 167 s each on 32 vCPUs (AMD EPYC).", "r²SCAN relaxation in our DFT code, 6 runs (263 atoms): 15 to 25 s each on one H100.", "relaxations with a learned potential, and not DFT, 2 runs (263 atoms): 8 to 15 s each on one shared H100.", "r²SCAN single point with a search for lower states in our DFT code (263 atoms): 16 s on one H100.", "HSE06 relaxation in our DFT code (263 atoms): 23 s on one H100.", "HSE06 single point with a search for lower states in our DFT code (263 atoms): 57 s on one H100.", "r²SCAN displacements of hydrogen in our DFT code (263 atoms): 838 s on 16 vCPUs (AMD EPYC 9755)."]}